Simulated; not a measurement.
{"formula": "Ba2Ge", "space_group": "Fm-3m", "property": "effective masses", "method": {"name": "r²SCAN without spin–orbit coupling or phonons, as the bare bands' conductivity masses, averaged over each edge's carriers at 300 K", "program": "The DFT code and BoltzTraP2 26.3.1"}, "notes": ["The distance to the next band is the least at one k-point, among the states within 0.1 eV of the edge.", "Spin–orbit coupling splits a degenerate valence top, and in our tests on nine cubic crystals made the holes' density-of-states mass 1.8 times lighter."], "caution": "Some of these results are doubtful; see the notes after them.", "structure": {"cell": {"a": 8.019}, "sites": [["Ba", "8c", 0.25, 0.25, 0.25], ["Ge", "4a", 0, 0, 0]], "relaxed_in": "r²SCAN", "starting_structure": "a calculated one from the Alexandria database"}, "values": {"electron_mass_mₑ": 0.84, "electron_density_of_states_mass_mₑ": 2.1, "effective_density_of_conduction_states_at_300_K_per_cm3": 7.8e+19, "conduction_bottom_at": "X", "distance_to_the_next_conduction_band_eV": 1.1, "hole_mass_mₑ": 0.84, "hole_density_of_states_mass_mₑ": 2.5, "effective_density_of_valence_states_at_300_K_per_cm3": 1e+20, "valence_top_at": "X", "distance_to_the_next_valence_band_eV": 0.0}, "ground_state": {"method": "r²SCAN", "program": "dft", "energy_above_hull_meV_per_atom": 37, "magnetic_order": "none"}, "notes_on_the_results": {"notes": ["Two bands meet at the valence top, to within 5 meV.", "The gap of these bands, 0.17 eV, is well under HSE06's with spin–orbit coupling, 0.33, so their edges may be other states than the real ones, or have other shapes.", "The remaining notes are on the crystal's structure and ground state.", "The crystal lies 37 meV per atom above another structure of this formula, a measured one (COD 7222934) in space group Pnma.", "In r²SCAN, a gap as narrow as this crystal's is often half the real one, or less."], "on_the_method": {"known_error": "These bands' gap is far from HSE06's, which our tests don't cover, and a light band's mass can then be off by a factor of two or more."}}, "run_times": {"this_property": ["r²SCAN single point with band energies, 6 runs (3 atoms, 6×6×6 k-mesh): from 4 s (bands at 197 k-points) to 8 s (bands at 89 k-points) on 4 vCPUs (AMD EPYC), summing to 34 s.", "BoltzTraP2, band interpolation and Boltzmann transport (3 atoms, 3 bands, 342 irreducible k-points): 14 s on 4 vCPUs (AMD EPYC).", "Together these used 3.2 vCPU-minutes."]}}